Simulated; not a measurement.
{"formula": "InCrBr4", "space_group": "Cccm", "property": "magnetic ground state among collinear orders", "method": {"name": "r²SCAN+U+rVV10 (U = 1 eV on Cr)", "program": "dft", "known_error": "On oxides and halides with a U in our tests, it told rightly whether a magnet has a net moment or is an antiferromagnet in 158 of 184, missed measured ordered moments by 0.3 μB on average, and gave an order to 10 of 11 that really have none. Its competing phases and elements may have used any of our builds. Put on one zero, their energies agreed within 0.13 meV per atom in nine of ten, but about one magnetic run in fifty ended in another state."}, "notes": ["The moments are spins alone, and a site's is that within a sphere whose radius is about 0.4 of its atom's shortest bond.", "Moments that are too large can reverse the polarisation's sign, as they do in iron."], "caution": "Some of these results are doubtful; see the notes after them.", "structure": {"cell": {"a": 8.094, "b": 10.97, "c": 7.985}, "sites": [["In", "4e", 0.25, 0.25, 0], ["Cr", "4a", 0, 0, 0.25], ["Br", "8h", 0, 0.2342, 0.25], ["Br", "8l", 0.2341, 0.9915, 0]], "relaxed_in": "r²SCAN+U+rVV10 (U = 1 eV on Cr)", "starting_structure": "a calculated one from the Alexandria database"}, "values": {"magnetic_order": "ferromagnetic", "kind_of_order_is_decided_in_this_method": false, "net_moment_μB_per_formula_unit": 3.92, "magnetisation_T": 0.26, "site_moments_μB": {"Cr": 3.58}, "spin_polarisation_at_fermi_level_percent": -12, "list_of_orders": [{"order": "parallel spins", "energy_meV_per_magnetic_atom": 0}, {"order": "spins opposed in none of the Cr–Cr pairs at 3.99 Å and all at 6.82 Å", "energy_meV_per_magnetic_atom": 5.8}, {"order": "spins opposed in none of the Cr–Cr pairs at 3.99 Å and half at 6.82 Å", "energy_meV_per_magnetic_atom": 7.2}, {"order": "spins opposed in half of the Cr–Cr pairs at 3.99 Å and none at 6.82 Å", "energy_meV_per_magnetic_atom": 7.3}, {"order": "spins opposed in all of the Cr–Cr pairs at 3.99 Å and none at 6.82 Å", "energy_meV_per_magnetic_atom": 13.6}]}, "ground_state": {"method": "r²SCAN+U+rVV10", "program": "dft", "energy_above_hull_meV_per_atom": 95}, "notes_on_the_results": {"notes": ["By their coarse meshes of k-points, the list's energies can be several meV off.", "The polarisation is averaged over about 0.1 eV, and is negative since it favours the minority spin.", "The crystal's relaxation moved far from the starting structure.", "The magnetic order is undecided, since the lowest states are too close to rank with confidence. One of them has opposed spins and no net moment, and the values are for another.", "This is the lowest state found from 14 collinear starts. The list's distances and energies, per Cr, are from rougher runs with fewer k-points, on the structure relaxed from parallel spins. With the full k-points, and relaxed only where that promised a gain, the best other state lies 0.6 meV per Cr higher. The list leaves out further states, from +13.5 up.", "The electrons with a U may settle in several states, and this is the lowest that a search found in this cell.", "The crystal comes out as a metal with its U, which suits insulators: a U favours moments, and an order of charges or orbitals that would open a gap can be missed."]}}